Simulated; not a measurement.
{"formula": "Sr2ZnSbAs", "space_group": "Cmc2_1", "property": "orbital make-up of the electronic states", "method": {"name": "r²SCAN+rVV10, with Löwdin's projections of the states", "program": "our DFT code", "known_error": "In our tests on 61 crystals, our DFT code and VASP agreed within 0.05 eV on a centre and 1 point on a share nine times in ten, but another choice of orbitals often changes a share by 10 to 60% of itself, and typically moves a centre by 0.1 eV, or by 0.3 for an early metal's d and 0.7 for a metal's p."}, "notes": ["Our DFT code projects the states on free atoms' orbitals, made orthogonal by Löwdin's method, and our own script averages over energy, so counts and shares are approximate.", "A shell's centre is the mean energy of the middle 80% of its filled states, over all its element's atoms, and its marks are the means around their 10% and 90% points. Its count includes its share of the bonds, so a formally empty shell has one too.", "In our tests against measurement (in arXiv:1505.05245 and arXiv:2007.11150), r²SCAN put the d states of Zn and Cd 1.6 to 3.2 eV too high.", "Energies are from the valence-band top, and states are counted down to −17 eV. A shell may have gaps between its marks, so its centre is a mean and needn't be a level. Weight in a distant band can pull a mark far out, and the centre too.", "The shares of the highest filled and the lowest empty state are means over any states that are degenerate with them. Those within 0.3 eV can differ, since a flatter band nearby can outweigh that state.", "The rest of the states lies in shells that aren't named, such as most elements' outer s, or in no orbital, as between the atoms. At the lowest empty state it is so large that the named shells are a poor description. Most metals' empty p shells aren't projected on, so their neighbours' counts and shares take in part of that weight.", "The empty d shell of Sr is projected on for the shares, and not for the counts.", "The d shell of Sr is wide enough to take in part of the neighbours' states, so its weight in the filled states can be too high.", "These states are calculated without spin–orbit coupling, which would split Sb 5p."], "caution": "The crystal's structure or ground state is in some doubt; see the notes after the results.", "structure": {"cell": {"a": 4.46, "b": 16.571, "c": 7.904}, "sites": [["Sr", "4a", 0, 0.0339, 0], ["Sr", "4a", 0, 0.2193, 0.3568], ["Zn", "4a", 0, 0.409, 0.1536], ["Sb", "4a", 0, 0.429, 0.7935], ["As", "4a", 0, 0.1625, 0.728]], "relaxed_in": "r²SCAN+rVV10", "starting_structure": "a calculated one from the Open Quantum Materials Database"}, "values": {"filled_shells": {"Zn 3d": {"electrons_per_atom": 10.0, "centre_eV": -7.34, "lower_mark_eV": -7.4, "upper_mark_eV": -7.2}, "Sb 5s": {"electrons_per_atom": 1.8, "centre_eV": -8.89, "lower_mark_eV": -9.2, "upper_mark_eV": -6.4}, "Sb 5p": {"electrons_per_atom": 4.8, "centre_eV": -1.78, "lower_mark_eV": -3.7, "upper_mark_eV": -0.7}, "As 4s": {"electrons_per_atom": 1.8, "centre_eV": -10.46, "lower_mark_eV": -10.7, "upper_mark_eV": -7.9}, "As 4p": {"electrons_per_atom": 4.8, "centre_eV": -2.07, "lower_mark_eV": -4.1, "upper_mark_eV": -1.0}}, "shares_within_0.3_eV_of_the_valence_band_top_percent": {"Sb 5p": 65, "As 4p": 16, "Sr 4d": 16, "Zn 3d": 1, "the rest": 2}, "shares_within_0.3_eV_of_the_conduction_band_bottom_percent": {"Sr 4d": 35, "Sb 5p": 11, "As 4p": 8, "As 4s": 8, "Sb 5s": 3, "the rest": 35}, "shares_of_the_highest_filled_state_percent": {"Sb 5p": 73, "As 4p": 13, "Sr 4d": 11, "Zn 3d": 1, "the rest": 2}, "shares_of_the_lowest_empty_state_percent": {"Sr 4d": 20, "As 4s": 14, "Sb 5p": 12, "Sb 5s": 7, "the rest": 46}}, "ground_state": {"method": "r²SCAN+rVV10", "program": "our DFT code", "energy_above_hull_meV_per_atom": 23, "magnetic_order": "none"}, "notes_on_the_results": {"notes": ["The remaining notes are on the crystal's structure and ground state.", "In r²SCAN+rVV10, a gap as narrow as this crystal's is often half the real one, or less."]}, "run_times": {"this_property": ["Our DFT code, r²SCAN+rVV10 single point with density of states, 2 runs (10 atoms, 196 k-points, 1,183-point k-mesh for the density of states): 63 to 68 s each on 16 vCPUs (AMD EPYC).", "Of these, the runs added for the analysis of the shells (methods run: r²SCAN+rVV10) used 17 vCPU-minutes.", "Of these, the runs added for the analysis of the band edges (methods run: r²SCAN+rVV10) used 18 vCPU-minutes.", "A calculation may also rest on runs that weren't added for it."]}}